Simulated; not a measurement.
{"material": "amorphous Y₀.₆Zr₀.₄O₁.₇ on InGaP₂", "family": "amorphous insulators on silicon, germanium and other cubic channels", "design": {"channel": "InGaP2", "host": "Y", "guest": "Zr", "share": 0.4, "nitrogen": 0}, "what": "one periodic stack of amorphous Y₀.₆Zr₀.₄O₁.₇ and InGaP₂(001), with two interfaces", "formula": "Ga24In24Y28Zr19O92P40", "method": "A stack is periodic, with two abrupt interfaces on InGaP₂(001), and has no native oxide, interlayer, hydrogen or fixed charge. Both of the channel's faces end in Ga and In. The insulator has just enough extra anions to take the electrons of the faces' cut bonds. The channel is an unstrained, ordered cell of eight atoms, and not a random alloy. The insulator was melted and quenched between the faces by the learned potential PET-MAD, with every mass set to 25 u, under restraints that keep the channel whole, its back bonds free of anions, the anions apart and the film unpolarised. Then r²SCAN relaxed it for up to about eight steps at one k-point, with the channel's inner planes held, and lined up the two sides by the potentials at their atoms. The insulator's edges are medians over 6 cells of the glass alone, which PET-MAD quenched and r²SCAN relaxed. They are from PBE0 with 1/ε∞ of exact exchange, in one snapshot of PET-MAD's zero-point and 300 K vibrations. The channel's edges are HSE06's at r²SCAN's lattice, with the valence edge raised as spin–orbit coupling raises r²SCAN's. The code is our DFT code, but for the channel's lattice and spin–orbit shift and the glass's ε∞, which are VASP's.", "check_against_measurements": {"summary": "This method failed its check, against internal photoemission from one group on 12 channels and photoemission from seven groups on silicon. Between channels, a change in the insulator's conduction edge over the channel's valence edge was 0.68 eV off (root mean square), where 0.5 was allowed and predicting no change gives 0.70. A change of insulator was 0.69 eV off for electrons, against 0.64, and 0.87 for holes, against 0.92. Without silica, both were about twice as far off as predicting no change. Against internal photoemission, the conduction edges of insulators other than silica lay 0.5 eV too low on silicon, on average, and 0.5 eV too high on germanium. Barriers for holes were 0.7 eV too high on average, and Al₂O₃'s and HfO₂'s on silicon 0.9 to 2.3 eV too high. Nine of the alloy channels weren't compared, SiGe among them. The channel's gap, which the barrier for electrons subtracts, is unchecked, as are the density, the permittivity and the bonds.", "properties": {}}, "caveats": ["The potential feels no long-range field, and it sets where the ions near the interface end up, and so the interface's dipole. Melting eight pairs again in r²SCAN moved their mean barriers by up to 0.7 eV, and the standard errors leave that out.", "A stack has a gap if r²SCAN gives it over 0.3 eV at its one k-point. The others are averaged in, and the mean is unsound if they are the majority.", "By our own rule, a cell is partly crystallised if its cations' strongest Bragg peak is over half a perfect crystal's. Glassy ones have 0.15 to 0.4 of it, and some lie between.", "The hybrid's gaps of these glasses can miss those of real films by about 2 eV either way. Silica's is 9.9 eV against a measured 8.9 (Afanas'ev and Stesmans, 2000)."], "this_stack": {"electron_barrier_ev": 1.889, "hole_barrier_ev": 2.202, "r2scan_gap_at_one_k_point_ev": 2.063}, "mean_of_all_stacks": {"electron_barrier_ev": 1.695, "hole_barrier_ev": 2.395, "percent_with_a_gap": 100.0}, "partly_crystallised": false, "strongest_bragg_peak_of_the_cations": 0.209, "mean_atom_of_the_channel_faces": {"bonds_to_insulator_anions": 2.0, "bonds_to_insulator_cations": 0.0, "bonds_along_the_face": 0.0, "share_with_under_four_bonds": 0.062}, "largest_force_left_ev_angstrom": 0.037, "quench_ps": 13.8, "structure_from_learned_potential": {"lattice_angstrom": [[11.355, 0.0, 0.0], [0.0, 11.355, 0.0], [0.0, 0.0, 32.308]], "sites_fractional": [["Ga", 0.0032, 0.0003, 0.4457], ["In", 0.2289, 0.2113, 0.4403], ["Ga", 0.0245, 0.5311, 0.4239], ["In", 0.2943, 0.7743, 0.4496], ["Ga", 0.5049, 0.9912, 0.4292], ["In", 0.7277, 0.2173, 0.4414], ["Ga", 0.5005, 0.5157, 0.4306], ["In", 0.7243, 0.7319, 0.4559], ["P", 0.1175, 0.366, 0.3967], ["P", 0.3803, 0.1226, 0.3921], ["P", 0.1219, 0.869, 0.4032], ["P", 0.3796, 0.6388, 0.3929], ["P", 0.6155, 0.3691, 0.3968], ["P", 0.8849, 0.1187, 0.3981], ["P", 0.6273, 0.8584, 0.3957], ["P", 0.8735, 0.6385, 0.3966], ["Ga", 0.9949, 0.2457, 0.3521], ["In", 0.2424, 0.992, 0.3518], ["Ga", 0.002, 0.7537, 0.3534], ["In", 0.2504, 0.4994, 0.3514], ["Ga", 0.4988, 0.2509, 0.3512], ["In", 0.7513, 0.9969, 0.3522], ["Ga", 0.5029, 0.7516, 0.3501], ["In", 0.75, 0.4991, 0.3525], ["P", 0.1144, 0.125, 0.3075], ["P", 0.3856, 0.375, 0.3075], ["P", 0.1144, 0.625, 0.3075], ["P", 0.3856, 0.875, 0.3075], ["P", 0.6144, 0.125, 0.3075], ["P", 0.8856, 0.375, 0.3075], ["P", 0.6144, 0.625, 0.3075], ["P", 0.8856, 0.875, 0.3075], ["Ga", 0.0, 0.0, 0.2636], ["In", 0.25, 0.25, 0.2636], ["Ga", 0.0, 0.5, 0.2636], ["In", 0.25, 0.75, 0.2636], ["Ga", 0.5, 0.0, 0.2636], ["In", 0.75, 0.25, 0.2636], ["Ga", 0.5, 0.5, 0.2636], ["In", 0.75, 0.75, 0.2636], ["P", 0.1144, 0.375, 0.2197], ["P", 0.3856, 0.125, 0.2197], ["P", 0.1144, 0.875, 0.2197], ["P", 0.3856, 0.625, 0.2197], ["P", 0.6144, 0.375, 0.2197], ["P", 0.8856, 0.125, 0.2197], ["P", 0.6144, 0.875, 0.2197], ["P", 0.8856, 0.625, 0.2197], ["Ga", 0.0, 0.25, 0.1757], ["In", 0.25, 0.0, 0.1757], ["Ga", 0.0, 0.75, 0.1757], ["In", 0.25, 0.5, 0.1757], ["Ga", 0.5, 0.25, 0.1757], ["In", 0.75, 0.0, 0.1757], ["Ga", 0.5, 0.75, 0.1757], ["In", 0.75, 0.5, 0.1757], ["P", 0.1144, 0.125, 0.1318], ["P", 0.3856, 0.375, 0.1318], ["P", 0.1144, 0.625, 0.1318], ["P", 0.3856, 0.875, 0.1318], ["P", 0.6144, 0.125, 0.1318], ["P", 0.8856, 0.375, 0.1318], ["P", 0.6144, 0.625, 0.1318], ["P", 0.8856, 0.875, 0.1318], ["Ga", 0.9997, 0.9969, 0.0904], ["In", 0.2593, 0.2457, 0.0866], ["Ga", 0.0014, 0.5018, 0.0882], ["In", 0.2531, 0.7508, 0.0868], ["Ga", 0.4986, 0.001, 0.0866], ["In", 0.7453, 0.2538, 0.0899], ["Ga", 0.5035, 0.497, 0.088], ["In", 0.7523, 0.7504, 0.085], ["P", 0.132, 0.3894, 0.0459], ["P", 0.3835, 0.1177, 0.0377], ["P", 0.1111, 0.8803, 0.0449], ["P", 0.4008, 0.6284, 0.0448], ["P", 0.6157, 0.3722, 0.0433], ["P", 0.884, 0.1246, 0.0503], ["P", 0.6265, 0.895, 0.0419], ["P", 0.8874, 0.6159, 0.0405], ["Ga", 0.0095, 0.2514, 0.0159], ["In", 0.2131, 0.0241, 0.9958], ["Ga", 0.013, 0.7418, 0.0016], ["In", 0.2493, 0.5298, 0.9994], ["Ga", 0.5083, 0.2459, 0.9968], ["In", 0.7431, 0.047, 0.9965], ["Ga", 0.5192, 0.7581, 0.0029], ["In", 0.773, 0.464, 0.9979], ["O", 0.5675, 0.8931, 0.8028], ["Zr", 0.8695, 0.2767, 0.8262], ["O", 0.6275, 0.8047, 0.6969], ["O", 0.5375, 0.1, 0.8527], ["O", 0.5377, 0.6391, 0.7609], ["O", 0.5555, 0.3242, 0.5312], ["O", 0.1196, 0.6086, 0.5489], ["Y", 0.4783, 0.1641, 0.5104], ["O", 0.2129, 0.3012, 0.8023], ["O", 0.9435, 0.186, 0.7278], ["Zr", 0.8559, 0.6419, 0.8313], ["Zr", 0.7539, 0.7673, 0.9305], ["Y", 0.4883, 0.8297, 0.5295], ["O", 0.9814, 0.3809, 0.7867], ["O", 0.5852, 0.526, 0.6695], ["O", 0.8899, 0.3478, 0.5807], ["Y", 0.9563, 0.7021, 0.6316], ["O", 0.2426, 0.0522, 0.5725], ["O", 0.6437, 0.7076, 0.971], ["O", 0.4756, 0.366, 0.7761], ["Zr", 0.7753, 0.2428, 0.7172], ["Y", 0.8223, 0.9556, 0.5462], ["Y", 0.24, 0.5098, 0.505], ["Zr", 0.1883, 0.7431, 0.7595], ["O", 0.9726, 0.8762, 0.8759], ["O", 0.6327, 0.3717, 0.6092], ["O", 0.0561, 0.1021, 0.8949], ["Y", 0.012, 0.7308, 0.5089], ["O", 0.3622, 0.7707, 0.8776], ["Y", 0.238, 0.2074, 0.6541], ["O", 0.0916, 0.4025, 0.7133], ["O", 0.2502, 0.5998, 0.7885], ["O", 0.0861, 0.9216, 0.7593], ["O", 0.1133, 0.6056, 0.4616], ["O", 0.8458, 0.6529, 0.498], ["O", 0.8082, 0.5886, 0.604], ["Zr", 0.4317, 0.2669, 0.729], ["Y", 0.1484, 0.4773, 0.8277], ["Zr", 0.0878, 0.271, 0.7525], ["O", 0.3203, 0.7106, 0.5099], ["Y", 0.4181, 0.2463, 0.8307], ["Zr", 0.5291, 0.5053, 0.523], ["Y", 0.2676, 0.6773, 0.5906], ["O", 0.1252, 0.8043, 0.6146], ["O", 0.1112, 0.2675, 0.6079], ["O", 0.7089, 0.4934, 0.5346], ["O", 0.3458, 0.3703, 0.6843], ["Y", 0.6465, 0.0687, 0.7934], ["O", 0.909, 0.3415, 0.9816], ["Y", 0.6841, 0.1033, 0.8994], ["Y", 0.4843, 0.6746, 0.695], ["O", 0.794, 0.9731, 0.759], ["Y", 0.2634, 0.0243, 0.7668], ["O", 0.7351, 0.2528, 0.7822], ["O", 0.3211, 0.5002, 0.859], ["O", 0.749, 0.145, 0.5832], ["O", 0.3205, 0.5658, 0.9404], ["O", 0.6898, 0.4664, 0.9428], ["Y", 0.9432, 0.9894, 0.7089], ["Zr", 0.0029, 0.9543, 0.9258], ["Y", 0.4227, 0.931, 0.8437], ["O", 0.3608, 0.5963, 0.645], ["O", 0.1277, 0.3676, 0.5256], ["O", 0.8011, 0.3014, 0.6584], ["O", 0.5654, 0.6613, 0.554], ["O", 0.6809, 0.9101, 0.9115], ["Zr", 0.7469, 0.4775, 0.6521], ["O", 0.7774, 0.075, 0.6728], ["Y", 0.9198, 0.1853, 0.6191], ["O", 0.7838, 0.6323, 0.8902], ["O", 0.3164, 0.8528, 0.7913], ["O", 0.7872, 0.2842, 0.8865], ["Zr", 0.7476, 0.6736, 0.553], ["O", 0.1118, 0.5642, 0.6315], ["Y", 0.9484, 0.2443, 0.9258], ["O", 0.0846, 0.1518, 0.9775], ["O", 0.9928, 0.0485, 0.5734], ["Zr", 0.1251, 0.9755, 0.612], ["Zr", 0.7373, 0.32, 0.5501], ["Y", 0.2096, 0.5448, 0.6869], ["O", 0.1753, 0.9081, 0.9424], ["O", 0.0217, 0.1509, 0.8079], ["O", 0.1423, 0.6749, 0.975], ["O", 0.7947, 0.4504, 0.8315], ["O", 0.7645, 0.4186, 0.7238], ["O", 0.8124, 0.8047, 0.8187], ["Y", 0.6225, 0.1844, 0.6347], ["Zr", 0.7072, 0.906, 0.6537], ["O", 0.5249, 0.3506, 0.8818], ["Zr", 0.3784, 0.4072, 0.9113], ["O", 0.4104, 0.4601, 0.4746], ["O", 0.4432, 0.1266, 0.7707], ["O", 0.789, 0.6184, 0.7724], ["O", 0.9117, 0.8178, 0.962], ["Y", 0.0536, 0.4408, 0.5814], ["O", 0.0306, 0.3289, 0.8686], ["O", 0.0745, 0.6564, 0.7233], ["O", 0.2725, 0.0152, 0.6507], ["O", 0.4199, 0.2106, 0.6238], ["O", 0.2419, 0.1843, 0.7256], ["O", 0.0218, 0.6228, 0.8182], ["O", 0.3979, 0.8131, 0.9701], ["O", 0.3018, 0.2099, 0.4984], ["O", 0.8803, 0.8515, 0.6682], ["O", 0.9415, 0.9134, 0.4886], ["Y", 0.138, 0.1777, 0.5352], ["O", 0.554, 0.0031, 0.6423], ["O", 0.0464, 0.0714, 0.6581], ["O", 0.9092, 0.7793, 0.5642], ["O", 0.2821, 0.0753, 0.8325], ["O", 0.5848, 0.5525, 0.8413], ["O", 0.2872, 0.2735, 0.885], ["O", 0.4963, 0.0199, 0.552], ["O", 0.3007, 0.7161, 0.715], ["Y", 0.9369, 0.5276, 0.737], ["O", 0.59, 0.2279, 0.7048], ["Zr", 0.1495, 0.1905, 0.8532], ["O", 0.6182, 0.1556, 0.9662], ["Y", 0.6871, 0.7892, 0.7643], ["Y", 0.9259, 0.9612, 0.8157], ["Zr", 0.6814, 0.4529, 0.8837], ["O", 0.3765, 0.501, 0.5624], ["O", 0.5897, 0.1024, 0.4593], ["Y", 0.4509, 0.431, 0.6248], ["Zr", 0.2826, 0.7499, 0.9339], ["O", 0.3864, 0.8348, 0.5906], ["O", 0.5899, 0.6051, 0.4676], ["O", 0.8544, 0.0709, 0.941], ["Zr", 0.4055, 0.0042, 0.6066], ["O", 0.7159, 0.8512, 0.5965], ["O", 0.4057, 0.3383, 0.9676], ["O", 0.8751, 0.5769, 0.6774], ["O", 0.4182, 0.9064, 0.4676], ["Y", 0.6474, 0.479, 0.7777], ["O", 0.0971, 0.1127, 0.4702], ["Y", 0.416, 0.6355, 0.8229], ["O", 0.7977, 0.093, 0.8397], ["O", 0.6891, 0.8321, 0.5119], ["O", 0.7859, 0.2343, 0.5001]]}, "structure_after_r2scan": {"lattice_angstrom": [[11.355, 0.0, 0.0], [0.0, 11.355, 0.0], [0.0, 0.0, 32.308]], "sites_fractional": [["Ga", 0.9986, 0.9996, 0.4452], ["In", 0.2253, 0.2121, 0.4401], ["Ga", 0.0212, 0.5327, 0.4242], ["In", 0.2876, 0.7739, 0.4487], ["Ga", 0.5029, 0.994, 0.4299], ["In", 0.7243, 0.2215, 0.4423], ["Ga", 0.4953, 0.5164, 0.4306], ["In", 0.719, 0.733, 0.4558], ["P", 0.1144, 0.3668, 0.3967], ["P", 0.3792, 0.1251, 0.3922], ["P", 0.1185, 0.8692, 0.4026], ["P", 0.3774, 0.6408, 0.3922], ["P", 0.6118, 0.3703, 0.3969], ["P", 0.8814, 0.1213, 0.3984], ["P", 0.6244, 0.8601, 0.3959], ["P", 0.8712, 0.6406, 0.3962], ["Ga", 0.9938, 0.2455, 0.3522], ["In", 0.2424, 0.9921, 0.3522], ["Ga", 0.0013, 0.753, 0.3532], ["In", 0.2493, 0.499, 0.3518], ["Ga", 0.4986, 0.2511, 0.351], ["In", 0.7508, 0.9971, 0.3525], ["Ga", 0.5025, 0.7519, 0.35], ["In", 0.7492, 0.4984, 0.3528], ["P", 0.1144, 0.125, 0.3075], ["P", 0.3856, 0.375, 0.3075], ["P", 0.1144, 0.625, 0.3075], ["P", 0.3856, 0.875, 0.3075], ["P", 0.6144, 0.125, 0.3075], ["P", 0.8856, 0.375, 0.3075], ["P", 0.6144, 0.625, 0.3075], ["P", 0.8856, 0.875, 0.3075], ["Ga", 0.0, 0.0, 0.2636], ["In", 0.25, 0.25, 0.2636], ["Ga", 0.0, 0.5, 0.2636], ["In", 0.25, 0.75, 0.2636], ["Ga", 0.5, 0.0, 0.2636], ["In", 0.75, 0.25, 0.2636], ["Ga", 0.5, 0.5, 0.2636], ["In", 0.75, 0.75, 0.2636], ["P", 0.1144, 0.375, 0.2197], ["P", 0.3856, 0.125, 0.2197], ["P", 0.1144, 0.875, 0.2197], ["P", 0.3856, 0.625, 0.2197], ["P", 0.6144, 0.375, 0.2197], ["P", 0.8856, 0.125, 0.2197], ["P", 0.6144, 0.875, 0.2197], ["P", 0.8856, 0.625, 0.2197], ["Ga", 0.0, 0.25, 0.1757], ["In", 0.25, 0.0, 0.1757], ["Ga", 0.0, 0.75, 0.1757], ["In", 0.25, 0.5, 0.1757], ["Ga", 0.5, 0.25, 0.1757], ["In", 0.75, 0.0, 0.1757], ["Ga", 0.5, 0.75, 0.1757], ["In", 0.75, 0.5, 0.1757], ["P", 0.1144, 0.125, 0.1318], ["P", 0.3856, 0.375, 0.1318], ["P", 0.1144, 0.625, 0.1318], ["P", 0.3856, 0.875, 0.1318], ["P", 0.6144, 0.125, 0.1318], ["P", 0.8856, 0.375, 0.1318], ["P", 0.6144, 0.625, 0.1318], ["P", 0.8856, 0.875, 0.1318], ["Ga", 0.9988, 0.9971, 0.09], ["In", 0.258, 0.2458, 0.0863], ["Ga", 0.0002, 0.502, 0.0882], ["In", 0.2521, 0.7513, 0.0863], ["Ga", 0.4972, 0.0012, 0.0862], ["In", 0.7447, 0.2539, 0.0896], ["Ga", 0.5024, 0.4969, 0.088], ["In", 0.7509, 0.751, 0.0848], ["P", 0.1293, 0.3888, 0.0455], ["P", 0.3789, 0.1154, 0.0371], ["P", 0.1078, 0.8788, 0.0441], ["P", 0.3979, 0.6262, 0.0443], ["P", 0.6117, 0.3707, 0.043], ["P", 0.8814, 0.1228, 0.0496], ["P", 0.6231, 0.8931, 0.0412], ["P", 0.8836, 0.614, 0.0404], ["Ga", 0.0051, 0.2523, 0.015], ["In", 0.2052, 0.0247, 0.9946], ["Ga", 0.009, 0.7385, 0.0011], ["In", 0.248, 0.5257, 0.9985], ["Ga", 0.5029, 0.245, 0.9963], ["In", 0.7375, 0.0455, 0.9958], ["Ga", 0.5161, 0.7542, 0.0021], ["In", 0.7667, 0.4639, 0.997], ["O", 0.5551, 0.8876, 0.802], ["Zr", 0.8578, 0.2707, 0.8255], ["O", 0.6141, 0.8002, 0.6965], ["O", 0.5249, 0.0935, 0.8521], ["O", 0.5266, 0.6325, 0.7606], ["O", 0.5539, 0.3261, 0.528], ["O", 0.1116, 0.6082, 0.5487], ["Y", 0.4693, 0.1672, 0.5103], ["O", 0.2011, 0.2939, 0.8019], ["O", 0.9299, 0.1814, 0.7266], ["Zr", 0.8443, 0.6345, 0.8303], ["Zr", 0.7484, 0.7613, 0.9301], ["Y", 0.4771, 0.8326, 0.5288], ["O", 0.9702, 0.3766, 0.7858], ["O", 0.5764, 0.5205, 0.6694], ["O", 0.8719, 0.3646, 0.5867], ["Y", 0.945, 0.6993, 0.6319], ["O", 0.2305, 0.0524, 0.5717], ["O", 0.6422, 0.6996, 0.9715], ["O", 0.4641, 0.3605, 0.7756], ["Zr", 0.7602, 0.2368, 0.7168], ["Y", 0.814, 0.9569, 0.5457], ["Y", 0.2324, 0.5088, 0.5053], ["Zr", 0.1745, 0.738, 0.7595], ["O", 0.96, 0.8708, 0.8757], ["O", 0.6196, 0.3693, 0.6075], ["O", 0.0428, 0.0961, 0.8939], ["Y", 0.0037, 0.7309, 0.5093], ["O", 0.3512, 0.7629, 0.8761], ["Y", 0.2261, 0.2071, 0.6536], ["O", 0.0844, 0.3962, 0.7132], ["O", 0.2369, 0.5942, 0.7883], ["O", 0.0716, 0.9157, 0.7588], ["O", 0.1093, 0.6091, 0.4614], ["O", 0.8381, 0.654, 0.498], ["O", 0.7785, 0.6066, 0.6076], ["Zr", 0.4185, 0.2607, 0.7288], ["Y", 0.136, 0.4707, 0.8271], ["Zr", 0.0751, 0.2642, 0.752], ["O", 0.3136, 0.7106, 0.5086], ["Y", 0.4047, 0.2419, 0.8302], ["Zr", 0.5211, 0.5091, 0.5227], ["Y", 0.2566, 0.6765, 0.5916], ["O", 0.1117, 0.8044, 0.6136], ["O", 0.0979, 0.2663, 0.6074], ["O", 0.6999, 0.5001, 0.5363], ["O", 0.334, 0.3656, 0.6838], ["Y", 0.6328, 0.0636, 0.7932], ["O", 0.9031, 0.3403, 0.9809], ["Y", 0.6727, 0.0971, 0.8989], ["Y", 0.4734, 0.6687, 0.695], ["O", 0.7809, 0.9687, 0.7584], ["Y", 0.2472, 0.0194, 0.7664], ["O", 0.7223, 0.2473, 0.7818], ["O", 0.3121, 0.487, 0.857], ["O", 0.7415, 0.1504, 0.5807], ["O", 0.3102, 0.5603, 0.9381], ["O", 0.6816, 0.4582, 0.9422], ["Y", 0.9293, 0.9835, 0.7082], ["Zr", 0.9945, 0.9484, 0.9254], ["Y", 0.4089, 0.9247, 0.8424], ["O", 0.3522, 0.5936, 0.6451], ["O", 0.1145, 0.3683, 0.5258], ["O", 0.7805, 0.2903, 0.6576], ["O", 0.5528, 0.6659, 0.5532], ["O", 0.6737, 0.9048, 0.9124], ["Zr", 0.7366, 0.4703, 0.649], ["O", 0.7651, 0.0666, 0.6715], ["Y", 0.9089, 0.1861, 0.6188], ["O", 0.7738, 0.6262, 0.8894], ["O", 0.3016, 0.8496, 0.7904], ["O", 0.7763, 0.2775, 0.8855], ["Zr", 0.7352, 0.6797, 0.5529], ["O", 0.11, 0.5653, 0.6303], ["Y", 0.9374, 0.2397, 0.9255], ["O", 0.0788, 0.1532, 0.9761], ["O", 0.9819, 0.051, 0.5722], ["Zr", 0.113, 0.9755, 0.611], ["Zr", 0.7301, 0.3253, 0.5496], ["Y", 0.1997, 0.5413, 0.6871], ["O", 0.1683, 0.905, 0.9415], ["O", 0.0098, 0.1455, 0.8068], ["O", 0.1375, 0.6706, 0.9745], ["O", 0.7834, 0.4436, 0.8304], ["O", 0.7526, 0.4126, 0.7224], ["O", 0.8016, 0.798, 0.8175], ["Y", 0.6118, 0.1807, 0.6332], ["Zr", 0.6934, 0.9023, 0.6531], ["O", 0.5147, 0.3438, 0.8815], ["Zr", 0.3677, 0.3996, 0.9109], ["O", 0.4029, 0.4624, 0.4741], ["O", 0.4291, 0.1213, 0.7704], ["O", 0.7791, 0.6121, 0.7707], ["O", 0.9057, 0.8113, 0.9613], ["Y", 0.0446, 0.4413, 0.582], ["O", 0.0185, 0.3225, 0.8676], ["O", 0.0606, 0.6519, 0.7229], ["O", 0.2594, 0.0155, 0.6497], ["O", 0.4084, 0.209, 0.6224], ["O", 0.228, 0.1788, 0.7247], ["O", 0.0109, 0.6177, 0.8204], ["O", 0.3957, 0.8059, 0.9681], ["O", 0.2934, 0.2162, 0.4987], ["O", 0.8652, 0.8417, 0.669], ["O", 0.9346, 0.9133, 0.4878], ["Y", 0.1276, 0.1781, 0.5342], ["O", 0.5416, 0.0005, 0.6415], ["O", 0.0307, 0.0674, 0.657], ["O", 0.8997, 0.7798, 0.5642], ["O", 0.2684, 0.0694, 0.8319], ["O", 0.5744, 0.5452, 0.8405], ["O", 0.2753, 0.2651, 0.8854], ["O", 0.4847, 0.0224, 0.5516], ["O", 0.288, 0.7098, 0.7152], ["Y", 0.9254, 0.5184, 0.7346], ["O", 0.5754, 0.2205, 0.7041], ["Zr", 0.1374, 0.1846, 0.8528], ["O", 0.6113, 0.1532, 0.9655], ["Y", 0.6749, 0.7834, 0.7637], ["Y", 0.9133, 0.9552, 0.8151], ["Zr", 0.6715, 0.4456, 0.8832], ["O", 0.3684, 0.4991, 0.5619], ["O", 0.5875, 0.1051, 0.4607], ["Y", 0.4402, 0.4282, 0.6249], ["Zr", 0.2754, 0.746, 0.9333], ["O", 0.373, 0.8358, 0.5895], ["O", 0.5851, 0.6051, 0.4674], ["O", 0.8461, 0.0655, 0.9408], ["Zr", 0.3931, 0.0045, 0.6059], ["O", 0.7056, 0.8591, 0.5947], ["O", 0.3976, 0.3386, 0.9683], ["O", 0.8851, 0.5461, 0.6714], ["O", 0.4116, 0.9084, 0.4665], ["Y", 0.6365, 0.4725, 0.7768], ["O", 0.0946, 0.1108, 0.4691], ["Y", 0.4048, 0.6265, 0.8223], ["O", 0.7849, 0.0868, 0.8389], ["O", 0.6802, 0.8341, 0.5111], ["O", 0.7931, 0.2532, 0.4988]]}, "definitions": "The barrier for holes is the channel's valence edge less the insulator's, and that for electrons is the insulator's conduction edge less the channel's. By our own rule, the glass's valence edge passes over one filled level for every 20 anions, which in oxides usually puts it 0.2 to 0.7 eV under the highest, and with nitrogen can put it further. Its conduction edge passes over up to as many empty levels that are spread over fewer than ten atoms.", "run_times": ["r²SCAN and HSE06 on the channel's crystal in our DFT code (8 atoms): 85 s on 16 vCPUs (Intel Xeon).", "melt, quench and vibrations of the glass with PET-MAD, 6 runs (100 atoms): 1,414 to 1,990 s each on 4 vCPUs (AMD EPYC).", "r²SCAN relaxation of the glass in our DFT code, 6 runs (100 atoms): 198 to 527 s each on 16 vCPUs (AMD EPYC, Intel Xeon).", "levels of the glass in our DFT code, once with HSE06 and twice with dielectric-dependent PBE0, 6 runs (100 atoms): 188 to 588 s each on 16 vCPUs (AMD EPYC, Intel Xeon).", "melt and quench of the insulator on the channel with PET-MAD, 10 runs (227 atoms): 833 to 1,449 s each on 16 vCPUs (AMD EPYC).", "r²SCAN relaxation of the stack in our DFT code, 10 runs (227 atoms): 212 to 388 s each on 16 vCPUs (AMD EPYC, Intel Xeon)."]}